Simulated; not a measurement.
{"formula": "Ag2HgSnTe3S", "space_group": "Cm", "property": "surface energy and band edges", "of": {"face": "(1 1 -1)", "terminations": ["Ag, with Te at 0.40 Å beneath it as cut", "Te, with Sn at 0.64 Å beneath it as cut"]}, "method": {"name": "r²SCAN+rVV10 on a slab, with HSE06 for the band edges that are marked so", "program": "dft", "known_error": "In our tests on ten faces, ionisation energies were on average 0.4 eV off in HSE06 and 0.8 in r²SCAN, and up to 1.1 and 1.7 too low (MgO), and seven faces' affinities 0.3 and 0.4 eV off on average, and up to 0.9 and 1.2; the surface energy is untested."}, "notes": ["The cut breaks 4.6 Ag–Te (2.80 to 2.81 Å), 2.3 Hg–Te (2.80 Å) and 2.3 Sn–Te (2.77 Å) bonds per nm², for the two new faces together.", "The slab's two sides differ, so its energy and stress are their means, and any pair of numbers is in the order of the terminations.", "The slab is bare and stoichiometric. A learned potential (PET-OMat) chose its cut and starting positions, from which r²SCAN+rVV10 relaxed it, with its middle held. A reconstruction may have been missed.", "The remaining notes are on the crystal's structure and ground state.", "The ground state's two gaps alone don't show whether spin–orbit coupling has inverted the bands.", "r²SCAN+rVV10 puts Cu's and Ag's filled d levels too high, so such a compound's gap is typically 0.6 to 1.1 eV too narrow, and can close."], "caution": "Some of these results are doubtful; see the notes after them.", "structure": {"cell": {"a": 8.739, "b": 8.94, "c": 7.628, "beta": 124.69}, "sites": [["Ag", "4b", 0, 0.219, 0], ["Hg", "2a", 0.5279, 0, 0.4713], ["Sn", "2a", 0.0243, 0, 0.4622], ["Te", "2a", 0.6351, 0, 0.1879], ["Te", "4b", 0.1214, 0.2446, 0.7298], ["S", "2a", 0.1451, 0, 0.2423]], "relaxed_in": "r²SCAN+rVV10", "starting_structure": "a calculated one from the Open Quantum Materials Database", "slab": {"atoms": 32, "thickness_A": 22.3, "surface_cell": {"a": 6.25, "b": 7.66, "gamma": 66.3}}}, "values": {"mean_surface_energy_J_per_m2": 0.39, "ionisation_energy_eV": [5.27, 5.14], "electron_affinity_eV": [5.05, 4.92], "ionisation_energy_hse06_eV": [5.56, 5.4], "electron_affinity_hse06_eV": [5.01, 4.85], "mean_tensile_surface_stress_averaged_over_directions_N_per_m": 0.6, "outer_atoms_move_out_from_slab_middle_A": [{"Ag": -0.8}, {"Te": -0.17}]}, "ground_state": {"method": "r²SCAN+rVV10", "program": "dft", "energy_above_hull_meV_per_atom": 46, "magnetic_order": "none"}, "notes_on_the_results": {"notes": ["Relaxing forms new Te–Te bonds of 2.84 Å.", "It moves Sn atoms by up to 1.1 Å, so the values are of a face that has rearranged, and may no longer end as it was cut.", "The values leave out spin–orbit coupling, which takes the crystal's gap from 0.22 to 0.12 eV, and can move both band edges. If it inverts the bands, the real face may have states that cross the gap.", "Another cut of this face, which the learned potential puts about as low or lower, wasn't calculated to the end or failed a check."]}, "run_times": {"this_property": ["The learned potential PET-OMat, first guess at the structure, which DFT may not use (8 atoms): 14 s on 4 vCPUs (AMD EPYC).", "The learned potential PET-OMat, screening and relaxations of candidate slabs, 4 runs (at most 128 atoms): from 54 s (1 face) to 3.4 min (13 faces) on 16 vCPUs, summing to 6.7 min.", "r²SCAN+rVV10 single point, 27 runs: from 23 s (24 atoms, 9 k-points, cell with vacuum) to 6.1 min (64 atoms, 36 k-points, cell with vacuum) on 16 vCPUs (AMD EPYC), summing to 53 min.", "r²SCAN+rVV10 single point, 3 runs (8 atoms): from 30 s (128 k-points) to 41 s (140 k-points) on 4 vCPUs (AMD EPYC), summing to 1.8 min.", "r²SCAN+rVV10 relaxation in a fixed cell, 10 runs (cell with vacuum): from 46 s (24 atoms, 9 k-points, 7 steps) to 6.8 min (64 atoms, 8 k-points, 14 steps) on 16 vCPUs (AMD EPYC), summing to 25 min.", "r²SCAN+rVV10 single point with band energies, 5 runs (cell with vacuum): from 79 s (32 atoms, 20 k-points, bands at 20 k-points) to 5.0 min (64 atoms, 15 k-points, bands at 17 k-points) on 16 vCPUs (AMD EPYC), summing to 18 min.", "r²SCAN+rVV10 single point with band energies (8 atoms, 75 k-points, bands at 1 k-point): 18 s on 4 vCPUs (AMD EPYC).", "HSE06 single point with band energies, 2 runs (8 atoms, 75 k-points): 50 s (bands at 4 k-points) and 64 s (bands at 5 k-points) on 16 vCPUs.", "HSE06 single point, 3 runs: from 96 s (8 atoms, 75 k-points) to 19 min (24 atoms, 9 k-points, cell with vacuum) on 16 vCPUs, summing to 35 min.", "HSE06 single point (48 atoms, 6 k-points, cell with vacuum): 57 min on 32 vCPUs (AMD EPYC).", "Together these used 68 vCPU-hours.", "These runs were for 6 cuts of its faces together."]}}